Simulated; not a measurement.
{"formula": "YScMg6", "space_group": "P4/mmm", "property": "electric field gradients and quadrupole couplings", "method": {"name": "r²SCAN", "program": "dft", "known_error": "In our tests on 74 crystals, none a known magnet or with a U, 83 quadrupole couplings lay typically 10% from the measured ones, but small ones can be far off, and in four salts with nearly degenerate d orbitals Fe's Mössbauer splittings were mostly 1.6 to 3 times too large."}, "notes": ["The gradients are for atoms at rest. Vzz is the tensor's principal value of largest size. A coupling is the size of eQVzz/h, for the isotope's tabulated quadrupole moment Q (Stone, IAEA, INDC(NDS)-0833, 2021). A site's number counts its element's sites in the structure's order.", "The gradients are those of the magnetic state, whose order, uneven filling of the orbitals or slight distortion can give a site a gradient or an asymmetry that the structure's symmetry forbids. Where it makes a site's atoms differ, the largest is given. An NQR line leaves out the hyperfine field of that order, which would split it."], "caution": "Some of these results are doubtful; see the notes after them.", "structure": {"cell": {"a": 4.637, "c": 8.978}, "sites": [["Y", "1a", 0, 0, 0], ["Sc", "1b", 0, 0, 0.5], ["Mg", "1c", 0.5, 0.5, 0], ["Mg", "1d", 0.5, 0.5, 0.5], ["Mg", "4i", 0, 0.5, 0.2585]], "relaxed_in": "r²SCAN", "starting_structure": "a calculated one from the Alexandria database"}, "values": {"sites": {"Y": {"Vzz_1e21_V_per_m2": 0.44, "asymmetry": 0.0}, "Sc": {"Vzz_1e21_V_per_m2": -0.72, "asymmetry": 0.0, "Vzz_axis": "along c", "isotope": "45Sc", "quadrupole_coupling_size_MHz": 3.83, "highest_NQR_line_MHz": 0.822}, "Mg1": {"Vzz_1e21_V_per_m2": 1.0, "asymmetry": 0.0, "isotope": "25Mg", "quadrupole_coupling_size_MHz": 4.8, "highest_NQR_line_MHz": 1.44}, "Mg2": {"Vzz_1e21_V_per_m2": 1.14, "asymmetry": 0.0, "isotope": "25Mg", "quadrupole_coupling_size_MHz": 5.46, "highest_NQR_line_MHz": 1.64}, "Mg3": {"Vzz_1e21_V_per_m2": 0.77, "asymmetry": 0.29, "isotope": "25Mg", "quadrupole_coupling_size_MHz": 3.7, "highest_NQR_line_MHz": 1.09}}}, "ground_state": {"method": "r²SCAN", "program": "dft", "energy_above_hull_meV_per_atom": 17, "magnetic_order": "antiferromagnetic"}, "notes_on_the_results": {"notes": ["At Y, Mg1, Mg2 and Mg3, a coarser mesh of k-points may change the gradient by up to a quarter, or by 0.04 × 10²¹ V/m² where it is small.", "The remaining notes are on the crystal's structure and ground state.", "Another structure of this formula, one from OQMD in space group P4/mmm too but with its atoms arranged differently, lies 12 meV per atom below the crystal.", "Only some starts reach its moments, and DFT often gives such a metal moments that the real one lacks, so this one's may not be real."]}, "run_times": {"this_property": ["r²SCAN single point with electric field gradients, 2 runs (16 atoms, spin-polarised): 35 s (256 k-points) and 37 s (490 k-points) on 16 vCPUs (AMD EPYC)."]}}